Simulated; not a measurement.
{"formula": "Ag2Mo2O7", "space_group": "P-1", "property": "Seebeck coefficient against doping and temperature", "of": {"carriers": "electrons"}, "method": {"name": "Boltzmann equation at a constant relaxation time, on HSE06's bands with spin–orbit coupling, as our own script fitted them to its levels and r²SCAN's", "program": "The DFT code and BoltzTraP2 26.3.1", "known_error": "In our only tests with gaps over 1 eV in r²SCAN, on three oxides and TiCoSb, whose gaps reach 2.2 eV, it fell short of all 14 measured coefficients, typically by a third."}, "notes": ["BoltzTraP2 interpolated the bands from 236 k-points that symmetry leaves distinct, and misses further points near the edges by about 1 meV.", "Each mass is that of one parabolic band with as many electrons and the same conductivity or Seebeck coefficient.", "The values without an axis are for grains of all orientations side by side. In so low a symmetry the axes are the conductivity's principal ones, which are found anew at each doping and temperature.", "While one sign of carrier conducts, the coefficient depends on how the relaxation time changes with energy, and not on its length. The second set of values has scattering in proportion to the density of states, which in doped crystals missed measurements by more, nearly always falling short, and sometimes had the wrong sign.", "Doping only moves the Fermi level in the static crystal's bands, which is crude at 10²¹ per cm³. Phonon drag and polarons are left out, and whether the crystal can be so doped or so heated isn't calculated.", "The remaining notes are on the crystal's structure and ground state.", "r²SCAN puts Cu's and Ag's filled d levels too high, so such a compound's gap is typically 0.8 to 1.5 eV too narrow, and can close."], "caution": "Some of these results are doubtful; see the notes after them.", "values": {"net_doping_per_cm3": [1e+18, 1e+19, 1e+20, 1e+21], "seebeck_coefficient_microvolt_per_K": {"300 K": [-672, -474, -278, -108], "600 K": [-755, -556, -359, -169], "900 K": [-789, -590, -392, -195]}, "seebeck_coefficient_with_scattering_by_density_of_states_microvolt_per_K": {"300 K": [-624, -426, -232, -55], "600 K": [-703, -504, -307, -118], "900 K": [-748, -549, -351, -157]}, "seebeck_coefficient_by_axis_microvolt_per_K": {"best conducting": {"300 K": [-673, -475, -279, -111], "600 K": [-758, -559, -362, -172], "900 K": [-790, -592, -394, -196]}, "second": {"300 K": [-668, -470, -274, -99], "600 K": [-746, -548, -350, -160], "900 K": [-782, -583, -385, -189]}, "third": {"300 K": [-674, -476, -280, -113], "600 K": [-760, -562, -365, -175], "900 K": [-797, -598, -400, -203]}}, "conductivity_over_relaxation_time_1e18_per_ohm_m_s": {"300 K": [0.0099, 0.099, 0.98, 8.3], "600 K": [0.0076, 0.075, 0.75, 6.6], "900 K": [0.0058, 0.058, 0.57, 5.2]}, "conductivity_over_relaxation_time_by_axis_1e18_per_ohm_m_s": {"best conducting": {"300 K": [0.018, 0.18, 1.7, 15], "600 K": [0.014, 0.14, 1.3, 12], "900 K": [0.011, 0.1, 1.0, 9.5]}, "second": {"300 K": [0.0089, 0.089, 0.87, 7.0], "600 K": [0.0064, 0.064, 0.63, 5.4], "900 K": [0.0047, 0.047, 0.47, 4.1]}, "third": {"300 K": [0.0034, 0.033, 0.33, 2.9], "600 K": [0.0026, 0.026, 0.26, 2.4], "900 K": [0.0021, 0.021, 0.21, 1.9]}}, "fermi_level_above_the_conduction_band_bottom_eV": {"300 K": [-0.14, -0.08, -0.02, 0.07], "600 K": [-0.34, -0.22, -0.1, 0.04], "900 K": [-0.57, -0.39, -0.21, -0.02]}, "conductivity_mass_in_electron_masses": {"300 K": [2.8, 2.8, 2.9, 3.4], "600 K": [3.7, 3.7, 3.8, 4.2], "900 K": [4.9, 4.9, 4.9, 5.4]}, "seebeck_mass_in_electron_masses": {"300 K": [4.0, 4.0, 4.0, 3.9], "600 K": [3.8, 3.8, 3.8, 3.6], "900 K": [3.3, 3.3, 3.3, 3.1]}, "highest_power_factor_over_relaxation_time_1e10_W_per_m_K2_s": {"300 K": 10, "600 K": 19, "900 K": 20}, "doping_at_that_power_factor_per_cm3": {"300 K": 5e+20, "600 K": 9e+20, "900 K": 1e+21}, "seebeck_coefficient_at_that_power_factor_microvolt_per_K": {"300 K": -156, "600 K": -178, "900 K": -195}, "gap_of_these_bands_eV": 3.05}, "structure": {"cell": {"a": 6.07, "b": 7.523, "c": 7.672, "alpha": 111.51, "beta": 92.5, "gamma": 113.14}, "sites": [["Ag", "2i", 0.2061, 0.2135, 0.2255], ["Ag", "2i", 0.2266, 0.7286, 0.5428], ["Mo", "2i", 0.2408, 0.7295, 0.0433], ["Mo", "2i", 0.3293, 0.3247, 0.7472], ["O", "2i", 0.075, 0.3789, 0.8928], ["O", "2i", 0.1388, 0.7502, 0.8383], ["O", "2i", 0.1669, 0.0537, 0.6667], ["O", "2i", 0.2501, 0.3902, 0.5647], ["O", "2i", 0.3571, 0.6409, 0.2682], ["O", "2i", 0.374, 0.9904, 0.2174], ["O", "2i", 0.4955, 0.3347, 0.0329]], "relaxed_in": "r²SCAN", "starting_structure": "a measured one from the Crystallography Open Database"}, "ground_state": {"method": "r²SCAN", "program": "dft", "energy_above_hull_meV_per_atom": 0, "magnetic_order": "none"}, "notes_on_the_results": {"notes": ["The bands are r²SCAN's, corrected by a fit to HSE06's own levels at 40 k-points. Near the edges the fit misses a point that is left out of it by about 3 meV, on average.", "The bands have a gap of 3.05 eV, against a gap of 1.99 eV in r²SCAN with spin–orbit coupling.", "Within 0.3 eV of their bottom, the conduction bands have minima at the zone-boundary point k = (0.5, −0.5, 0.5) (one valley) and at the zone-boundary point k = (0.5, −0.5, 0.5) (one valley, 0.12 eV higher). Here k is in the reciprocal axes of the conventional cell. Valleys with a barrier of under 15 meV between them count as one.", "The highest power factor is sought among the dopings of 10¹⁷ to 10²¹ per cm³ that give the coefficient the carriers' own sign, and leave the Fermi level within 0.5 eV of the gap. At 900 K it is still rising at one of those limits."]}, "run_times": {"this_property": ["r²SCAN+SOC single point with band energies, 7 runs (22 atoms, 36 k-points): from 25 s (bands at 10 k-points) to 50 s (bands at 59 k-points) on 16 vCPUs (AMD EPYC), summing to 4.6 min.", "Gaussian-process model of a hybrid's correction to the bands, 3 runs: 2 to 3 s each on 4 vCPUs (Intel Xeon), summing to 7 s.", "HSE06+SOC single point with band energies, 5 runs (22 atoms, 18 k-points, bands at 6 k-points, light settings): 69 to 88 s each on 32 vCPUs (AMD EPYC), summing to 6.9 min.", "BoltzTraP2, band interpolation and Boltzmann transport (22 atoms, 19 bands, 236 irreducible k-points): 5 s on 4 vCPUs (Intel Xeon).", "BoltzTraP2, band interpolation and search for valleys (22 atoms, 19 bands, 236 irreducible k-points): 2 s on 4 vCPUs (Intel Xeon).", "Together these used 4.9 vCPU-hours."]}}